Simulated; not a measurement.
{"material": "amorphous Si₆₁Ga₃₉ oxide", "nominal_atomic_percent": {"Ga": 13.9, "O": 64.35, "Si": 21.75}, "how_its_cells_were_made": "The learned potential PET-MAD-S 1.6 cooled 6 melts of about 101 atoms (starting temperature 4000 to 4500 K) at 88 to 98 K/ps, with its pressure corrected to DFT's, to 45% of their starting temperature, and then to 300 K in a few ps. VASP, in r²SCAN+rVV10 without spin, then relaxed each glass's atoms and volume at 0 K. Springs kept the hot anions from pairing. So fast a quench leaves more disorder than a real glass has, and the composition may really crystallise or unmix.", "cell": "Number 2 of 6. One cell's values scatter about the glass's.", "atoms_in_the_cell": {"Ga": 14, "O": 65, "Si": 22}, "structure": {"method": "A learned potential's quench, last relaxed in r²SCAN+rVV10 by our DFT code.", "cubic_cell_side_angstrom": 11.318, "positions_angstrom": {"Ga": [[4.23, 3.9, 7.68], [3.88, 10.82, 4.47], [0.01, 9.42, 8.82], [5.43, 8.67, 6.68], [5.2, 1.62, 9.39], [8.05, 2.89, 8.63], [0.93, 10.58, 2.33], [10.82, 1.4, 8.14], [1.96, 1.62, 3.53], [0.29, 4.86, 1.05], [6.98, 7.29, 10.18], [6.04, 4.25, 10.94], [1.94, 3.25, 9.67], [5.91, 9.94, 9.97]], "O": [[3.67, 9.93, 10.78], [8.49, 2.37, 0.39], [10.85, 1.14, 11.27], [10.27, 9.61, 10.22], [5.49, 8.3, 10.98], [0.97, 1.99, 8.94], [9.0, 8.91, 1.15], [3.88, 5.75, 8.23], [9.07, 4.2, 9.23], [1.18, 9.16, 1.24], [10.95, 10.84, 7.54], [1.26, 3.2, 0.2], [9.02, 6.8, 9.51], [10.3, 8.5, 3.37], [9.28, 4.91, 4.53], [8.02, 10.15, 3.23], [8.52, 11.19, 11.3], [0.99, 2.59, 4.65], [5.85, 0.34, 10.42], [10.54, 2.38, 6.68], [3.8, 2.89, 9.18], [1.3, 6.35, 1.27], [11.14, 6.68, 5.03], [9.25, 1.48, 9.28], [7.44, 5.59, 10.91], [3.41, 7.95, 1.4], [10.17, 5.3, 0.06], [2.25, 11.02, 3.66], [7.84, 2.34, 6.96], [4.09, 9.89, 6.13], [2.19, 0.75, 10.88], [9.73, 2.39, 4.15], [10.46, 10.85, 2.4], [6.83, 9.29, 5.79], [3.55, 0.27, 8.63], [11.12, 7.78, 8.12], [3.64, 2.24, 3.77], [6.23, 7.08, 8.56], [5.26, 9.81, 8.19], [3.12, 7.42, 10.14], [5.4, 10.8, 3.52], [11.14, 0.38, 5.07], [6.45, 3.0, 9.57], [5.63, 2.6, 5.45], [10.88, 4.1, 2.5], [9.32, 9.93, 5.65], [2.0, 5.04, 9.78], [9.58, 5.93, 7.01], [7.63, 9.07, 10.18], [8.6, 8.34, 7.54], [5.08, 6.98, 6.26], [5.91, 4.61, 7.41], [3.74, 0.84, 5.94], [6.07, 3.2, 1.07], [1.66, 9.93, 9.18], [5.72, 0.89, 7.43], [8.18, 3.69, 2.55], [4.6, 5.32, 10.71], [1.25, 1.14, 1.89], [7.21, 0.58, 5.08], [7.16, 1.2, 2.48], [1.59, 7.89, 3.45], [8.57, 7.39, 5.12], [0.5, 9.22, 5.46], [3.28, 3.45, 6.25]], "Si": [[9.02, 5.34, 10.32], [2.68, 10.88, 9.88], [10.82, 10.41, 5.94], [5.41, 6.13, 7.57], [9.56, 3.8, 3.37], [1.81, 7.76, 1.82], [4.42, 11.11, 7.29], [1.02, 1.59, 0.35], [9.28, 1.23, 10.92], [9.63, 6.18, 5.4], [4.03, 2.39, 5.31], [3.37, 5.86, 9.82], [8.93, 9.65, 11.04], [0.23, 8.06, 4.32], [6.93, 0.01, 3.57], [7.43, 2.57, 1.66], [9.64, 7.19, 8.04], [9.42, 9.63, 2.57], [3.87, 8.35, 11.22], [10.91, 2.0, 5.18], [8.3, 8.73, 5.98], [6.68, 1.62, 6.18]]}}, "density": {"method": "The volume that VASP's r²SCAN+rVV10 gave after the learned potential's quench.", "known_error": "It was 4% from the measured density (root mean square) in 45 oxide glasses and dense films.", "g_per_cm3": 3.02}, "thermal_conductivity": {"method": "Calculated by the harmonic theory of Allen and Feldman, in r²SCAN+rVV10 without spin, by our plane-wave PAW DFT code. That relaxed the cell's atoms again at its volume, to 0.003 eV/Å, and found its force constants by perturbation theory, at 500 eV and Γ. They were interpolated to 4×4×4 wavevectors, with the long-ranged forces of the Born charges. A mode's diffusivity sums its couplings to the others by the heat flux, and we gave that sum's delta function a Gaussian's standard deviation of 1.4 meV, which is four spacings of the lower half of the modes. The modes have Bose–Einstein statistics, and the structure is frozen at every temperature. Anharmonicity, the long free paths of sound waves, any electrons' heat and a film's interfaces are left out.", "known_error": "It usually reads low, and it failed its check on films. For about 55 bulk oxide glasses at room temperature, it gave a median 0.8 of the measured value, and 0.65 to 1.1 for eight in ten. About a quarter of those were measured as diffusivities, which we multiplied by our own heat capacities. For 19 oxide and nitride films the median was 0.8 too, but that range was 0.5 to 1.6, and it predicted the changes between one laboratory's films no better than assuming none. In–Zn and In–Ga–Zn oxides read 0.45 to 0.75, and no oxide of Hf or Zr could be checked. Other temperatures are nearly unchecked, and the cold values can be much lower still, as Si₃N₄'s was at 100 K.", "at_300_k_w_per_m_k": 0.638, "along_x_y_and_z_at_300_k_w_per_m_k": [0.585, 0.714, 0.617], "by_temperature_w_per_m_k": {"100 K": 0.355, "150 K": 0.469, "200 K": 0.544, "250 K": 0.598, "300 K": 0.638, "400 K": 0.694, "500 K": 0.73, "600 K": 0.753}}, "dielectric_response": {"method": "Perturbation theory in r²SCAN+rVV10 by our DFT code, on a shifted 2×2×2 mesh, with the ions' part from the harmonic modes at Γ. One soft mode can dominate that part in a cell.", "known_error": "These weren't themselves checked against measurements. In 356 oxide cells both constants were a median 2% above those of a method in VASP, whose static constant erred by about 25% against measured oxides. That one was 1.6 to 1.8 times too high for five of nine films with much La or Zr, and only 0.4 to 0.6 of the four highest measured constants, those of Nb₂O₅, SrTa₂O₆, LaLuO₃ and a bismuth borate.", "electronic_dielectric_constant": 2.45, "static_dielectric_constant": 5.69, "mean_born_charges_e": {"Ga": 2.73, "O": -1.66, "Si": 3.17}}, "run_times": ["r²SCAN+rVV10 relaxation, perturbation theory with a field and Allen–Feldman sums in our DFT code (101 atoms): 573 s on 16 vCPUs (AMD EPYC)."]}